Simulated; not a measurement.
{"formula": "Rb2HfS3", "space_group": "Cmcm", "property": "band gap", "method": {"name": "HSE06, without phonons or spin–orbit coupling, but for the values that name the coupling", "program": "dft", "known_error": "In our tests on 150 semiconductors to which it gave 1 to 4 eV, HSE06 missed the measured gap by 0.3 eV on average, and was up to about 1 eV too narrow in ionic ones."}, "notes": ["The change that spin–orbit coupling makes to the gap is from HSE06 made self-consistent with it.", "Coordinates of k are in the reciprocal axes of the conventional cell."], "structure": {"cell": {"a": 12.133, "b": 8.772, "c": 6.77}, "sites": [["Rb", "8g", 0.1564, 0.1626, 0.25], ["Hf", "4c", 0, 0.5841, 0.25], ["S", "4c", 0, 0.8501, 0.25], ["S", "8e", 0.3602, 0, 0]], "relaxed_in": "r²SCAN+rVV10", "starting_structure": "a calculated one from the Alexandria database"}, "values": {"band_gap_eV": 2.83, "gap_type": "direct", "valence_top_at": "zone-boundary point k = (1, 0, 0)", "conduction_bottom_at": "zone-boundary point k = (1, 0, 0)", "least_direct_gap_eV": 2.83, "band_gap_with_spin_orbit_eV": 2.83, "least_direct_gap_with_spin_orbit_eV": 2.83}, "ground_state": {"method": "r²SCAN+rVV10", "program": "dft", "energy_above_hull_meV_per_atom": 0, "band_gap_eV": 2.24, "band_gap_with_spin_orbit_eV": 2.24, "magnetic_order": "none"}, "notes_on_the_results": {"notes": ["The remaining notes are on the crystal's structure and ground state.", "The crystal's relaxation began in space group C2/c with 12 atoms in the primitive cell, and ended within 0.03 Å of the higher symmetry of space group Cmcm."]}, "run_times": {"this_property": ["HSE06 single point with band energies (12 atoms, 36 k-points, bands at 1 k-point): 17 s on 16 vCPUs (AMD EPYC).", "HSE06 single point (12 atoms, 12 k-points): 6 s on 16 vCPUs (AMD EPYC).", "HSE06+SOC single point (12 atoms, 12 k-points): 39 s on 16 vCPUs (AMD EPYC).", "Together these used 17 vCPU-minutes."]}}